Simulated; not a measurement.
{"formula": "KCN", "space_group": "Cc", "property": "orbital make-up of the electronic states", "method": {"name": "r²SCAN, with Löwdin's projections of the states", "program": "our DFT code", "known_error": "In our tests on 61 crystals, our DFT code and VASP agreed within 0.05 eV on a centre and 1 point on a share nine times in ten, but another choice of orbitals often changes a share by 10 to 60% of itself, and typically moves a centre by 0.1 eV, or by 0.3 for an early metal's d and 0.7 for a metal's p."}, "notes": ["Our DFT code projects the states on free atoms' orbitals, made orthogonal by Löwdin's method, and our own script averages over energy, so counts and shares are approximate.", "A shell's centre is the mean energy of the middle 80% of its filled states, over all its element's atoms, and its marks are the means around their 10% and 90% points. Its count includes its share of the bonds, so a formally empty shell has one too.", "What a shell has below the lowest energy that is counted, as in the 2s bands of N, O and F, is left out, so its count can be short.", "Energies are from the valence-band top, and states are counted down to −12 eV, or −17 for K 3p. A shell may have gaps between its marks, so its centre is a mean and needn't be a level. Weight in a distant band can pull a mark far out, and the centre too.", "The shares of the highest filled and the lowest empty state are means over any states that are degenerate with them. Those within 0.3 eV can differ, since a flatter band nearby can outweigh that state.", "The rest of the states lies in shells that aren't named, such as most elements' outer s, or in no orbital, as between the atoms. Most metals' empty p shells aren't projected on, so their neighbours' counts and shares take in part of that weight.", "The remaining notes are on the crystal's structure and ground state.", "The gap in r²SCAN is typically 20 to 30% too narrow, by our tests."], "values": {"filled_shells": {"K 3p": {"electrons_per_atom": 6.0, "centre_eV": -10.79, "lower_mark_eV": -10.8, "upper_mark_eV": -10.7}, "C 2p": {"electrons_per_atom": 2.5, "centre_eV": -1.05, "lower_mark_eV": -2.1, "upper_mark_eV": -0.1}, "N 2p": {"electrons_per_atom": 3.7, "centre_eV": -1.71, "lower_mark_eV": -3.5, "upper_mark_eV": -0.5}}, "shares_within_0.3_eV_of_the_valence_band_top_percent": {"C 2p": 39, "N 2p": 23, "the rest": 39}, "shares_within_0.3_eV_of_the_conduction_band_bottom_percent": {"C 2p": 45, "N 2p": 27, "the rest": 29}, "shares_of_the_highest_filled_state_percent": {"C 2p": 38, "N 2p": 24, "the rest": 38}, "shares_of_the_lowest_empty_state_percent": {"C 2p": 44, "N 2p": 26, "the rest": 30}}, "structure": {"cell": {"a": 7.413, "b": 4.648, "c": 8.294, "beta": 108.94}, "sites": [["K", "4a", 0, 0.1926, 0], ["C", "4a", 0.2288, 0.3247, 0.7086], ["N", "4a", 0.2666, 0.146, 0.8134]], "relaxed_in": "r²SCAN", "starting_structure": "a calculated one from the Materials Project"}, "ground_state": {"method": "r²SCAN", "program": "our DFT code", "energy_above_hull_meV_per_atom": 123, "magnetic_order": "none"}, "notes_on_the_results": {"notes": ["The highest energy at which K 3p holds most of the states is −10.72 eV, and the next band begins 7.05 eV above that."]}, "run_times": {"this_property": ["Our DFT code, r²SCAN single point with density of states (6 atoms, 7×7×7 k-mesh, 15×15×15 k-mesh for the density of states): 25 s on 16 vCPUs (AMD EPYC)."]}}